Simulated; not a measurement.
{"formula": "NiSO3·6H2O", "space_group": "R3", "property": "magnetic ground state among collinear orders", "method": {"name": "r²SCAN+U+rVV10 (U = 2.4 eV on Ni)", "program": "dft", "known_error": "On oxides and halides with a U in our tests, it told rightly whether a magnet has a net moment or is an antiferromagnet in 158 of 184, missed measured ordered moments by 0.3 μB on average, and gave an order to 10 of 11 that really have none. Its competing phases and elements may have used any of our builds. Put on one zero, their energies agreed within 0.13 meV per atom in nine of ten, but about one magnetic run in fifty ended in another state."}, "notes": ["The moments are spins alone, and a site's is that within a sphere whose radius is about 0.4 of its atom's shortest bond.", "In our tests on oxides of divalent Mn or Ni, the gap in r²SCAN with a U was mostly too narrow, by up to 1.8 eV."], "caution": "Some of these results are doubtful; see the notes after them.", "structure": {"cell": {"a": 8.67, "c": 9.063}, "sites": [["Ni", "3a", 0, 0, 0.0043], ["H", "9b", 0.0152, 0.5972, 0.7837], ["H", "9b", 0.0262, 0.8435, 0.2471], ["H", "9b", 0.0399, 0.4832, 0.5073], ["H", "9b", 0.134, 0.3665, 0.5042], ["S", "3a", 0, 0, 0.4996], ["O", "9b", 0.0008, 0.2023, 0.8882], ["O", "9b", 0.0525, 0.8715, 0.4276], ["O", "9b", 0.1431, 0.6701, 0.8088]], "relaxed_in": "r²SCAN+U+rVV10 (U = 2.4 eV on Ni)", "starting_structure": "a calculated one from the Open Quantum Materials Database"}, "values": {"magnetic_order": "ferromagnetic", "kind_of_order_is_decided_in_this_method": false, "net_moment_μB_per_formula_unit": 2.0, "magnetisation_T": 0.12, "site_moments_μB": {"Ni": 1.75}, "list_of_orders": [{"order": "parallel spins", "energy_meV_per_magnetic_atom": 0}, {"order": "spins opposed in 1/3 of the Ni–Ni pairs at 5.85 Å", "energy_meV_per_magnetic_atom": 0.0}, {"order": "spins opposed in 2/3 of the Ni–Ni pairs at 5.85 Å", "energy_meV_per_magnetic_atom": 0.1}, {"order": "spins opposed in all of the Ni–Ni pairs at 5.85 Å", "energy_meV_per_magnetic_atom": 0.1}]}, "ground_state": {"method": "r²SCAN+U+rVV10", "program": "dft", "energy_above_hull_meV_per_atom": 28}, "notes_on_the_results": {"notes": ["By their coarse meshes of k-points, the list's energies can be several meV off.", "The lowest orders that were compared lie within 1 meV per magnetic atom of each other, so in this method the crystal would order only below about 10 K, if at all, unless other pairs of spins couple more strongly.", "The magnetic order is undecided, since the lowest states are too close to rank with confidence. One of them has opposed spins and no net moment, and the values are for another.", "This is the lowest state found from five collinear starts. The list's distances and energies, per Ni, are from rougher runs with fewer k-points, on the structure relaxed from parallel spins. With the full k-points, and relaxed only where that promised a gain, the best other state lies within 0.1 meV per Ni of it. The list leaves out the state without moments, which lies at +3062."]}}